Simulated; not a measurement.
{"formula": "RaLa2FeS5", "space_group": "I4/mcm", "property": "refractive index and optical absorption", "method": {"name": "r²SCAN by independent particles, moved to HSE06's gap, without excitons, local fields, phonons or spin–orbit coupling", "program": "dft", "known_error": "We have no test on magnets, and in our tests on 54 other crystals with direct gaps over 1.2 eV, it missed the refractive index measured below the gap by 3% on average."}, "notes": ["HSE06 can open a false gap in a magnetic chalcogenide, pnictide or intermetallic compound of V, Cr, Fe, Co or Ni that is really a metal, or make a real gap far too wide: in one of our tests three times the measured one.", "The onsets share the error of HSE06's gap. In our tests on 44 magnetic insulators of 3d metals, HSE06 missed the measured gap, mostly an edge of absorption, by 0.7 eV on average, and was usually too wide.", "The remaining notes are on the crystal's structure and ground state.", "Nearly all the compounds of Ra from which the hull is built are copies of like elements' compounds, so a missing competing phase is likelier than usual.", "r²SCAN can choose the wrong magnetic order, or give one to a crystal that really has none."], "caution": "Some of these results are doubtful; see the notes after them.", "values": {"refractive_index_at_long_wavelengths": 2.96, "electronic_permittivity": 9.15, "refractive_index_at_589_nm": 1.9, "refractive_index_at_589_nm_by_polarisation": {"across c": 2.57, "along c": 0.57}, "birefringence_at_long_wavelengths": 1.372, "birefringence_at_589_nm": 2.111, "abbe_number": null, "onset_of_direct_absorption_at_1_per_μm_eV": 1.58, "onset_above_band_gap_eV": 0.14, "onset_of_direct_absorption_at_10_per_μm_eV": 1.59, "direct_absorption_at_589_nm_per_μm": 32, "efficiency_of_an_ideal_solar_cell_0.5_μm_thick_by_direct_absorption_percent": 27.3}, "structure": {"cell": {"a": 8.058, "c": 13.627}, "sites": [["Ra", "4a", 0, 0, 0.25], ["La", "8h", 0.1635, 0.6635, 0], ["Fe", "4b", 0, 0.5, 0.25], ["S", "4c", 0, 0, 0], ["S", "16l", 0.1465, 0.6465, 0.364]], "relaxed_in": "r²SCAN", "starting_structure": "a guess, made by putting other elements into another crystal's structure, with its cell estimated from like compounds, by learned potentials and a fit to DFT's volumes"}, "ground_state": {"method": "r²SCAN", "program": "dft", "energy_above_hull_meV_per_atom": 0, "magnetic_order": "antiferromagnetic"}, "notes_on_the_results": {"notes": ["Every transition is moved up by 1.37 eV, which makes the least direct gap 1.58 eV, as in HSE06. The band gap in HSE06 is 1.44 eV, and without phonons nothing is absorbed between the two.", "The transition across r²SCAN's least direct gap is weak: its Kane energy 2|p|²/m is 0.07 eV, as a mean over polarisations (0.00 across c and 0.20 along c). No transition at that point up to 3.0 eV higher has a mean Kane energy of 1 eV. But absorption is strong just above that gap, so the transition across the least direct gap doesn't describe the edge.", "Some polarisation reaches 1 per μm at 1.58 eV, and at 2.31 eV all of them do, a spread of 0.73 eV. By axis, it is first reached at 1.64 eV across c and 1.58 eV along c.", "Up to 9 eV, the mean ε₂, smoothed by 0.1 eV, has peaks of 23 at 1.7 eV, 1.2 at 2.6 eV and 8.5 at 7.1 eV.", "Light of 589 nm lies above the direct gap, so the index there is the real part of a complex one, which we haven't tested and which can change fast with the wavelength. The mean index doesn't rise from 656 nm to 486, where it is 2.39 and 1.81, so it has no Abbe number.", "The mean indices, the absorption, its onsets and the efficiency are from n and k averaged over the three principal polarisations, whose permittivities are the eigenvalues of the complex tensor. The electronic permittivity is the mean of those eigenvalues in the static limit, and so needn't be the mean index squared. At 589 nm the three polarisations have indices of 0.57, 2.45 and 2.68, and coefficients 4πk/λ of 95, 0.26 and 0.11 per μm. The calculated state has less symmetry than the space group, so the principal polarisations aren't those that the space group singles out, and this spectrum is that of one domain. A figure across c is from ε averaged over that plane. The onsets that are given for single polarisations are for linear ones, which needn't be these. Where the polarisations differ much, a real film or powder can be far from their mean, depending on its grains' size and orientation. For the first polarisation, ε₁ is negative, and a flat face would reflect 90% of the light, so the coefficient says how fast light dies away inside the crystal, and not how much of a beam is absorbed. Strong transitions at lower photon energies push at least one polarisation's ε₁ near or below zero there. Local fields and those transitions' lifetimes would move and weaken that resonance, so the values at this wavelength are only rough.", "Sunlight (AM1.5G) offers 31.2 mA/cm² above the band gap of 1.44 eV, of which a film 500 nm thick on a mirror, with no reflection at its front, absorbs 26.0 by direct transitions. With only the radiative loss of a perfect absorber with that gap, a film's efficiency would be 27.3%. That is as uncertain as the absorption near the edge.", "At photon energies where a polarisation has a negative ε₁ and an ε₂ under 0.05, it reflects light and hardly absorbs it, so its k counts as zero in the absorption, the onsets and the efficiency. Part of the solar current comes from photon energies at which a polarisation has a negative ε₁, and a flat face would reflect over 90% of its light. Leaving those k out would lower the efficiency from 27.3 to 23.7%.", "The shift exceeds the gap that it corrects, so the strength of the absorption near the edge is uncertain. Where that absorption is strong, the index is uncertain too, even at long wavelengths. In a magnet one shift for all transitions is crude, and those within an ion's own shell, which colour many such crystals, are missing. r²SCAN misplaces the f levels of La, so the transitions from or to them are unreliable.", "The order of its spins splits polarisations that the given structure makes alike, so the spread of the onsets is unsure, and the birefringence may owe something to that order.", "The remaining notes are on the crystal's structure and ground state.", "The ground state's band edges weren't searched for again with spin–orbit coupling, so its gap with that may be too wide.", "Calculated moments can open a gap as narrow as this crystal's in one that is really a metal, as r²SCAN's do in TaSe₂, though a real gap may also be wider."]}, "run_times": {"this_property": ["HSE06 single point with band energies (36 atoms, 4 k-points, bands at 3 k-points, spin-polarised): 89 s on 32 vCPUs (Intel Xeon).", "r²SCAN single point with independent-particle optics, 2 runs (36 atoms, 108 k-points, spin-polarised): 7.5 min (1 k-point for the optics, 181 empty bands) and 3.8 h (297 empty bands, k·p interpolation between the k-points) on 16 vCPUs (Intel Xeon).", "Together these used 63 vCPU-hours."]}}